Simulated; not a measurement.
{"step": "Al(Me-amd)(C2H5)* → Al(Me-amd)* + C2H5*", "abbreviations": {"Me-amd": "N,N'-dimethylacetamidinate, C4H9N2"}, "face": "η₂-CuAl(001)", "about": "Part of a network of reactions for the thermal atomic layer deposition of CuAl on itself. The slab was cut from the crystal at rev-vdW-DF2's lattice (a = 12.064, b = 4.085, c = 6.914 Å), and is 11.3 Å thick, with its lowest 70% of atoms held and Al and Cu outermost. That cell is monoclinic, with β = 124.9°. In rev-vdW-DF2 it had the lowest surface energy of 43 endings of 6 low-index faces that aren't polar, each in its smallest cell, at chemical potentials midway between those of the film's equilibria with its two neighbouring solids. In rev-vdW-DF2's tests of this slab with Cl, CO and an adatom, a finer k-mesh than the energies' moved an energy of adsorption by up to 0.02 eV (1.6%), a wider cell (where the site was the same) by 0.01 eV (1.1%), and more held layers by 0.05 eV (3.6%), where the percentages are of those energies' mean size. The film is taken to be this form of the crystal, though it may grow in another, or be amorphous.", "method": "Plane-wave PAW DFT in our DFT code. rev-vdW-DF2 made the structures and vibrations, from starts that learned potentials proposed, and r²SCAN+rVV10, optB88-vdW and RPBE are single points on those structures. optB88-vdW is close kin to rev-vdW-DF2, so their agreement shows little, and RPBE has no dispersion, so it binds large fragments too weakly. A star marks what is adsorbed. Each fragment is alone in its cell on a clean face, where a film that grows is crowded and rough. Energies are electronic, with no zero-point energy unless they say so. The slab is Al60Cu55, with its lowest 80 atoms held, in a cell of 1.23 nm² by 30 Å, with a dipole correction. Its k-mesh is 2×2 shifted for structures and 3×3 shifted for energies, which are extrapolated from a Gaussian smearing of 0.2 eV. Each energy had a search for lower electronic states. rev-vdW-DF2's also tested for a magnet, and the other methods have spin only where it found one. Wavenumbers are with the slab held still, so by the reduced mass the stretch of a bond to one of its atoms is too low, by up to about half where that atom is much the lighter. Reactants and products are each at their lowest found, and apart, from runs that aren't among those timed here. Atoms count as bonded within 1.22 times the sum of their covalent radii plus 0.1 Å, and hollows of different stacking aren't told apart.", "search": "The learned potential PET-MAD began 18 scans and 40 guesses with the bonds half made, and refined the lowest, which it also tried at 24 other places. Another learned potential climbed from 32 copies of the lowest tops. DFT tried 3 of the lowest paths, and a lower one may exist. Moves between sites and conformers are taken to be faster than the step. One calculator jumped between all these structures, which is the likely cause of any warning on its trajectory's energy.", "known_errors": ["Against 15 barriers of small molecules on Ru, Rh, Ir and NiAl, derived from measurements (three are those of functionals that match molecular beams, one of them RPBE), the mean absolute error was 0.41 eV (46% of the mean size) in rev-vdW-DF2, 0.50 (55%) in r²SCAN+rVV10, 0.35 (39%) in optB88-vdW and 0.16 (18%) in RPBE. On average rev-vdW-DF2 put the 7 from the gas 0.56 eV (77%) too low, the 5 splittings on the surface 0.29 eV (31%) too low and the 3 recombinations 0.28 eV (22%) too high. In rev-vdW-DF2, 29 differences between them of over 0.2 eV (0.87 on average) were 58% off, and 86% had the right sign. So rev-vdW-DF2 missed our pass mark (0.2 eV and 25%, with differences under 50% off and 85% right in sign). RPBE met it. Trends between faces are barely tested. No measured case had a halogen, a precursor or a large ligand, or was on Mo or a silicide.", "In all 26 whole reactions that were checked against tabulated enthalpies (of metal halides, carbonyls and RuO₄), all four methods put the way from the gaseous precursor to the film too far uphill, by a mean 1.6 to 1.9 eV a molecule (47% to 57% of the mean size). Their spread doesn't show this error, and how it's shared among the steps is unknown.", "A random 162 steps were searched again on PET-MAD alone, about three times as hard and from another seed. In rev-vdW-DF2 its top was over 0.1 eV lower (about 14% of a typical barrier) in 24, and that much higher in 11. Only 10 of the lower ones were converged saddles that lead to the products, and those were at most 0.5 eV lower.", "As a test of the program alone, VASP made r²SCAN+rVV10 single points on the same structures for 1099 steps of smaller fragments without spin. Its barriers differed from our DFT code's by a mean 0.004 eV (0.6% of their mean size), and by at most 0.03."], "outcome": "The top is a saddle that was converged on DFT's forces, with a negative curvature along its mode. DFT relaxations from its two sides gave the structures before and after it. Those could stop at 0.05 eV/Å, so either may be a shelf and no true minimum.", "top_above_the_reactants_eV": {"rev-vdW-DF2": 1.65, "r²SCAN+rVV10": 1.69, "optB88-vdW": 1.75, "RPBE": 1.04, "range": "0.71 eV, 46% of their mean size (0.10 eV without RPBE)"}, "reaction_energy_eV": {"rev-vdW-DF2": 0.64, "r²SCAN+rVV10": 0.84, "optB88-vdW": 0.63, "RPBE": 0.81, "range": "0.21 eV, 29% of their mean size (0.21 eV without RPBE)", "signs": "agree"}, "rates": {"about": "By transition-state theory, at kT/h over the highest in free energy of the top and the two sides, with no tunnelling, diffusion or count of equivalent paths. Where two fragments meet, a constant is per site, and is to be multiplied by both coverages. The adsorbate's atoms vibrate harmonically on a rigid slab, with imaginary modes and those under 50 cm⁻¹ raised to that, which understates the entropy of what is loosely bound.", "°C": [200, 300, 400], "forward": {"rev-vdW-DF2_zero_point_change_to_the_top_eV": -0.04, "rev-vdW-DF2_prefactor_over_the_top_at_300_°C_per_s": "3.7e+15", "log10_rate_constant_per_s": {"rev-vdW-DF2": [-1.8, 1.4, 3.6], "r²SCAN+rVV10": [-2.2, 1.0, 3.3], "optB88-vdW": [-2.8, 0.5, 2.9], "RPBE": [4.7, 6.2, 7.3], "range": [7.5, 5.7, 4.4], "range_without_RPBE": [1.0, 0.9, 0.7]}}, "backward": {"rev-vdW-DF2_zero_point_change_to_the_top_eV": -0.01, "rev-vdW-DF2_prefactor_over_the_top_at_300_°C_per_s": "3.8e+15", "log10_rate_constant_per_s": {"rev-vdW-DF2": [4.7, 6.7, 8.1], "r²SCAN+rVV10": [6.5, 8.1, 9.3], "optB88-vdW": [3.6, 5.8, 7.3], "RPBE": [13.0, 13.1, 13.1], "range": [9.4, 7.3, 5.8], "range_without_RPBE": [2.9, 2.3, 2.0]}}}, "in_rev-vdW-DF2": {"apart": {"Al(Me-amd)(C2H5)*": "Al to 2 Al and 1 Cu; N to 1 Al (×2); C to 1 Al", "Al(Me-amd)*": "Al to 2 Al and 1 Cu; N to 1 Al (×2); C to 1 Al", "C2H5*": "C to 1 Al"}, "along_the_path": {"before": {"eV_against_the_top_on_the_structures_mesh": -0.15, "parting_Al1–C2_Å": 2.14, "bonded": "Al to 2 Al and 1 Cu; C to 1 Al"}, "top": {"eV_against_the_top_on_the_structures_mesh": 0.0, "parting_Al1–C2_Å": 2.9, "bonded": "Al to 2 Al and 1 Cu; C to 1 Al"}, "after": {"eV_against_the_top_on_the_structures_mesh": -0.28, "parting_Al1–C2_Å": 4.19, "bonded": "Al to 2 Al and 1 Cu; C to 1 Al"}}, "at_the_top": {"bonds_to_the_slab_Å": {"Al1–Cu(s)": [2.26], "Al1–Al(s)": [3.05, 3.13], "C2–Al(s)": [2.04]}, "own_bonds_Å": {"C2–C5": 1.53, "Al1–N13": 1.94, "C9–N13": 1.45, "Al1–C14": 2.36, "N13–C14": 1.34, "C14–C15": 1.49, "Al1–N19": 1.93, "C14–N19": 1.34, "N19–C20": 1.44}, "bader_charge_e": 0.18, "bader_charges_e": {"Al1": 1.81, "C2": -0.64, "C5": 0.02, "C9": 0.36, "N13": -1.37, "C14": 0.98, "C15": 0.01, "N19": -1.37, "C20": 0.38}, "work_function_eV": {"clean": 4.09, "with_it": 2.64}, "d_band_centre_of_the_bonded_atoms_when_clean_eV": -3.45, "largest_move_of_a_slab_atom_Å": 0.37, "wavenumbers_cm-1": "55i 21 36 41 46 71 76 86 95 103 125 142 149 186 187 225 230 256 273 312 418 506 545 551 577 581 797 860 921 932 984 1009 1062 1086 1106 1125 1138 1139 1177 1250 1347 1348 1385 1394 1403 1417 1426 1430 1438 1439 1444 1445 1447 1492 1515 2836 2883 2899 2901 2903 2935 2942 2944 2951 2957 2998 3013 3015 3056", "structure_Å": "Al1 0.00 0.00 2.14; C2 2.66 1.16 2.30; H3 3.76 1.06 2.40; H4 2.28 0.36 2.98; C5 2.20 2.53 2.79; H6 2.32 2.67 3.88; H7 1.14 2.73 2.55; H8 2.79 3.33 2.30; C9 0.34 -2.89 3.54; H10 0.62 -3.29 2.55; H11 -0.58 -3.41 3.85; H12 1.15 -3.13 4.24; N13 0.14 -1.46 3.41; C14 -0.29 -0.65 4.38; C15 -0.61 -1.07 5.78; H16 -1.70 -1.16 5.91; H17 -0.25 -0.32 6.50; H18 -0.16 -2.05 6.02; N19 -0.44 0.60 3.92; C20 -0.93 1.71 4.70; H21 -1.08 2.57 4.03; H22 -1.89 1.49 5.20; H23 -0.20 2.02 5.48; Al(s) 0.93 -1.75 -0.28; Cu(s) -0.21 0.41 -0.07; Al(s) 2.36 0.68 0.33"}}, "run_times": ["a search for a fragment's poses with the learned potential PET-MAD (138 atoms): 1,703 s on 16 vCPUs (Intel Xeon).", "a search for a step's saddles with the learned potential PET-MAD (138 atoms): 3,689 s on 16 vCPUs (Intel Xeon).", "rev-vdW-DF2 search for a saddle and its ends in our DFT code, with the learned potential PET-MAD choosing the steps, 2 runs (138 atoms): 923 to 1,389 s each on 16 vCPUs (AMD EPYC, Intel Xeon).", "rev-vdW-DF2 relaxation of a slab in our DFT code (115 atoms): 109 s on 16 vCPUs (Intel Xeon).", "rev-vdW-DF2 single point on a slab in our DFT code, with a search for lower electronic states, 3 runs (115 to 138 atoms): 36 to 633 s each on 16 vCPUs (AMD EPYC, Intel Xeon).", "r²SCAN+rVV10 single point on a slab in our DFT code, with a search for lower electronic states, 2 runs (115 to 138 atoms): 228 to 274 s each on 16 vCPUs (AMD EPYC).", "optB88-vdW single point on a slab in our DFT code, with a search for lower electronic states, 2 runs (115 to 138 atoms): 135 to 249 s each on 16 vCPUs (Intel Xeon).", "RPBE single point on a slab in our DFT code, with a search for lower electronic states, 2 runs (115 to 138 atoms): 70 to 85 s each on 16 vCPUs (AMD EPYC).", "searches for saddles and their ends with a learned potential, and not DFT (138 atoms): 40 s on one shared H100.", "rev-vdW-DF2 force constants of an adsorbate by finite differences in our DFT code, 4 runs (138 atoms): 779 to 1,889 s each on 16 vCPUs (AMD EPYC, Intel Xeon)."]}